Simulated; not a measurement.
{"formula": "Pb3Bi2Te2Se4", "space_group": "R-3m", "property": "refractive index and optical absorption", "method": {"name": "r²SCAN+rVV10 by independent particles, moved to HSE06's gap, without excitons, local fields, phonons or spin–orbit coupling", "program": "dft", "known_error": "In our test on PbTe, whose gap spin–orbit coupling nearly closes, this method falsely made it a solar cell of 28% efficiency."}, "notes": ["Local fields would lower the index and the absorption most for light polarised perpendicular to its layers. In our tests on four layered semiconductors, that index less the one within the layers was 0.2 to 0.6 too high, so a large birefringence may be half the real one, and a small one many times too small or of the wrong sign. If p, d or f levels of Pb, Bi and Te form a band edge, spin–orbit coupling mixes them, which can brighten a weak or forbidden transition, though not one that parity forbids.", "The onsets share the error of HSE06's gap. In our tests on 56 compounds of Tl, Pb or Bi, HSE06 without spin–orbit coupling missed the measured gap by 0.5 eV on average, and was usually too wide.", "Coordinates of k are in the reciprocal axes of the conventional cell.", "The remaining notes are on the crystal's structure and ground state.", "The ground state's two gaps alone don't show whether spin–orbit coupling has inverted the bands.", "Without spin–orbit coupling, the gap in r²SCAN+rVV10 of a compound of Pb, Bi or Po can be far wider than the real one, as it is in PbTe and Bi₂Te₃.", "With spin–orbit coupling a gap in r²SCAN+rVV10 is usually too narrow, unless the bands are inverted, so it needn't be nearer the real one than the gap without."], "caution": "Some of these results are doubtful; see the notes after them.", "structure": {"cell": {"a": 4.323, "c": 62.818}, "sites": [["Pb", "3a", 0, 0, 0], ["Pb", "6c", 0, 0, 0.2765], ["Bi", "6c", 0, 0, 0.4478], ["Te", "6c", 0, 0, 0.1912], ["Se", "6c", 0, 0, 0.085], ["Se", "6c", 0, 0, 0.3617]], "relaxed_in": "r²SCAN+rVV10", "starting_structure": "a calculated one, made by putting other elements into a structure from the Materials Project or the Crystallography Open Database and relaxing it with the learned potential PET-OMat"}, "values": {"refractive_index_at_long_wavelengths": 4.27, "electronic_permittivity": 18.2, "refractive_index_at_589_nm": 6.23, "refractive_index_at_589_nm_by_polarisation": {"across c": 6.51, "along c": 5.65}, "birefringence_at_long_wavelengths": 0.116, "birefringence_at_589_nm": 0.861, "abbe_number": null, "onset_of_direct_absorption_at_1_per_μm_eV": 1.28, "onset_above_band_gap_eV": 0.54, "onset_of_direct_absorption_at_10_per_μm_eV": 1.72, "direct_absorption_at_589_nm_per_μm": 27, "efficiency_of_an_ideal_solar_cell_0.5_μm_thick_by_direct_absorption_percent": 17.9}, "ground_state": {"method": "r²SCAN+rVV10", "program": "dft", "energy_above_hull_meV_per_atom": 0, "magnetic_order": "none"}, "notes_on_the_results": {"notes": ["Spin–orbit coupling takes much of HSE06's gap, so this spectrum, which lacks it, may be far from the real one.", "Every transition is moved up by 0.16 eV, which makes the least direct gap 0.74 eV, as in HSE06. That is also its band gap.", "The transition across r²SCAN+rVV10's least direct gap, at the zone-boundary point k = (0, 0, 1.5), is weak: its Kane energy 2|p|²/m is 0.81 eV, as a mean over polarisations (0.00 across c and 2.4 along c). The first transition at that point whose mean Kane energy is 1 eV or more lies 0.92 eV higher.", "Direct absorption that is under 1 per μm, but can still matter in a thick piece, begins at the least direct gap of 0.74 eV.", "The polarisations' onsets lie close together: their spread, from where one reaches 1 per μm to where all do, is 0.06 eV.", "Up to 8 eV, the mean ε₂, smoothed by 0.1 eV, has a peak of 48 at 2.7 eV.", "Light of 589 nm lies above the direct gap, so the index there is the real part of a complex one, which we haven't tested and which can change fast with the wavelength. The mean index rises by 0.5856 from 656 to 486 nm, for an Abbe number of 9.0, which doesn't count, since the crystal absorbs at or near those wavelengths.", "Sunlight (AM1.5G) offers 58.3 mA/cm² above the band gap of 0.74 eV, of which a film 500 nm thick on a mirror, with no reflection at its front, absorbs 42.8. With only the radiative loss of a perfect absorber with that gap, a film's efficiency would be 17.9%.", "Spin–orbit coupling, which is left out, leaves little or no band gap, and may move the onsets too. A solar cell's efficiency could be far from this one."]}, "run_times": {"this_property": ["HSE06 single point with band energies (11 atoms, 49 k-points, bands at 7 k-points): 59 s on 16 vCPUs (Intel Xeon).", "r²SCAN+rVV10 single point with independent-particle optics (11 atoms, 121 k-points, 144 bands, k·p interpolation between the k-points): 88 s on 4 vCPUs (Intel Xeon).", "r²SCAN+rVV10 single point with independent-particle optics (11 atoms, 121 k-points, 1 k-point for the optics, 18 empty bands): 64 s on 4 vCPUs (Intel Xeon).", "Together these used 26 vCPU-minutes."]}}